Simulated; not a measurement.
{"formula": "MgO", "crystal": "MgO", "space_group": "Fm-3m", "property": "how much a point defect lowers the lattice thermal conductivity", "of": {"defect": "Pb on Mg's site", "site": "4a (0, 0, 0)", "charge": 0, "unpaired_electrons": 0, "guest's_distance_from_that_site_in_r²SCAN_Å": 0.0, "masses_amu": {"Pb": 207.2, "Mg": 24.3}, "1e20_per_cm3_as_percent_of_the_atoms": 0.092}, "series": ["Defects on Mg's site in MgO, at a charge of 0, as scatterers of heat", "Pb on Mg's site in MgO, at each charge, as a scatterer of heat", "Pb on Mg's site in different crystals, at a charge of 0, as a scatterer of heat"], "method": {"programs": "VASP 6.6.1 for the forces, phono3py 4.13 for three-phonon scattering and the Boltzmann equation, FourPhonon 1.3 for four-phonon scattering, and our own scripts for the sum over the three lowest branches, isotope scattering (by Tamura's formula), relaxations, force constants and T-matrix", "steps": ["The defect's spin and starting structure were taken from a separate search of ours in VASP, among several structures. By that search's energies in r²SCAN, set against HSE06's band edges, this is its stable charge for Fermi levels from 3.15 to 6.54 eV above the valence-band top, in a gap of 6.54 eV.", "It was relaxed in r²SCAN in supercells of 64 and 216 sites, and from r²SCAN's structure in HSE06 and in PBEsol in 64, each at that method's own lattice constants. Since one k-point can distort a defect in the small supercell, r²SCAN relaxed it there with 4 symmetric ones, and the force that one alone then leaves was taken out of the other two methods' relaxations. Its distances and stretching constants are given for the large supercell in r²SCAN, and for the small one in the other two.", "In each of those, force constants were calculated for the guest and its first neighbours, and for any far-moved or spin-bearing atoms and their neighbours, by moves of ±0.02 Å, with symmetry used for equivalent atoms. In r²SCAN's small supercell that was done for the nearest 19 atoms, out to about the second neighbours, and every method takes the outer ones' part from there. HSE06 and PBEsol take the change from the small supercell to the large one from r²SCAN. Further out, to about 8 Å, the change in the force constants comes from the defect's strain and the pure crystal's third-order constants.", "Each phonon's rate of scattering is the T-matrix's, which holds to all orders for one defect in an endless crystal (after Mingo and others, 2010). It's averaged over the defect's orientations, multiplied by the concentration, and added to the phonon's other rates. A rate that is given for a frequency is a weighted mean over the phonons within about 12% of it, each scaled to it as the fourth power (or within about 20% and as the square, for the pure crystal's). So near a sharp resonance it can be far from the rate at that very frequency. Mass and bonds interfere, so their separate parts don't add up to the whole. A resonance here is a frequency at which one scattering channel's phase shift rises through an odd multiple of π/2, where that channel scatters as strongly as it can. It may be sharp or very broad, and is counted only if the shift goes on by at least 0.1π before it falls back. The shifts are found with the crystal's spectrum smoothed over about 0.2% of its highest frequency, so a resonance that needs a sharper feature of that spectrum, such as a flat band's edge, isn't counted. In 200 tests on coarser grids of frequencies and wavevectors, 96% gave the same result within 3%. In the others the lowest resonance moved by up to 60%, or was found on only one grid.", "The pure crystal was relaxed in each method, at 0 K and with no thermal expansion. HSE06's was relaxed in r²SCAN with the hybrid's change in the forces and stress added, as found in a supercell of 64 atoms.", "Its harmonic force constants come from moving each atom by ±0.02 Å, in r²SCAN in a supercell of 216 atoms. HSE06's and PBEsol's are those, plus the method's own difference from r²SCAN in 64 atoms. Each supercell has one k-point, away from Γ, and a cutoff of 420 eV. The dipoles' long-range part has VASP's Born charges in PBEsol, and the electronic permittivity in r²SCAN from our DFT code. It's multiplied by 1.01 in HSE06 and 0.92 in PBEsol, as fitted to their distant force constants.", "Its third- and fourth-order constants were fitted to the forces in small, randomly shaken supercells, in r²SCAN and in PBEsol. HSE06 has no fit of its own. It takes r²SCAN's, with the third order multiplied by 0.98, the ratio of the two methods' cubic forces in one shaken supercell.", "The conductivity is the lattice's alone, with three-phonon, four-phonon and natural isotope scattering, and is a mean over directions unless one is named. Relaxation times were summed over a mesh of 29,791 wavevectors, except in the three lowest branches, which our own script summed over 6,000 distinct ones that crowd towards Γ. There the three- and four-phonon rates are interpolated, with the three-phonon ones near Γ calculated on meshes two and four times as fine. For longer waves than were calculated, both are taken to fall as the square of the frequency. What the full solution of the Boltzmann equation adds to the relaxation times' result was taken from a mesh of 9,261 wavevectors, and the tunnelling between branches was added."], "known_error": "This method missed our pass mark against measurements at 300 K. For 11 impurities that give few free carriers, r²SCAN's added thermal resistivity is typically off by a factor of 1.6, either way, where the mark was 1.5. The worst three are off by 2.5 to 3, and the conductivity itself typically by 22%. Of 21 pairs of their samples that differ clearly, 15 are in the right order. A twelfth impurity gave no result. No oxide is in that check. The change in the force constants is cut off beyond the nearest atoms, in every method alike. Against r²SCAN's own forces for a frozen sound wave, on ten dopants, that put the bonds' part of the scattering off by about 10% in the middle of the acoustic band, and by a typical factor of 1.5 (2.7 at worst) at the lowest frequencies tested, either way. Against published calculations of 12 defects, r²SCAN's added resistivity is within 40% for nine. For three shallow dopants it's about two to four times smaller than theirs, which we haven't explained."}, "results": {"r²SCAN": {"mean_conductivity_at_300_K_W_per_m_K": {"pure": 50.4, "1e17 per cm³": 50.3, "1e18 per cm³": 49.7, "1e19 per cm³": 46.0, "1e20 per cm³": 31.6, "1e21 per cm³": 11.2}, "defects_per_cm3_that_lower_it_by": {"a tenth": 1.2e+19, "half": 1.9e+20}, "with_1e20_defects_per_cm3": {"fall_at_300_K_percent": 37, "added_thermal_resistivity_at_300_K_m_K_per_kW": 12, "conductivity_at_300_K_with_part_of_the_scattering_W_per_m_K": {"the change of mass alone": 38.9, "the change of the bonds alone": 36.1}, "other_conductivities_W_per_m_K": {"at 200 K": {"pure": 81.8, "with_defects": 41.1}, "at 400 K": {"pure": 36.0, "with_defects": 25.3}, "at 600 K": {"pure": 22.3, "with_defects": 17.5}, "with boundaries that limit free paths to 20 nm, at 300 K": {"pure": 19.7, "with_defects": 15.6}, "with boundaries that limit free paths to 100 nm, at 300 K": {"pure": 32.9, "with_defects": 22.9}, "with boundaries that limit free paths to 1000 nm, at 300 K": {"pure": 44.2, "with_defects": 27.9}}, "below_which_half_of_the_heat_is_carried_by_relaxation_times_at_300_K": {"frequency_THz": {"pure": 6.9}, "free_path_nm": {"pure": 33}}, "mean_scattering_rates_of_phonons_at_300_K_per_ns": {"2 THz": {"by_the_defects": 15, "by_their_mass_alone": 15, "by_their_bonds_alone": 0.39, "in_the_pure_crystal": 55}, "3 THz": {"by_the_defects": 740, "by_their_mass_alone": 680, "by_their_bonds_alone": 2.2, "in_the_pure_crystal": 140}, "4 THz": {"by_the_defects": 90, "by_their_mass_alone": 150, "by_their_bonds_alone": 9.2, "in_the_pure_crystal": 300}, "6 THz": {"by_the_defects": 68, "by_their_mass_alone": 45, "by_their_bonds_alone": 140, "in_the_pure_crystal": 330}, "8 THz": {"by_the_defects": 120, "by_their_mass_alone": 27, "by_their_bonds_alone": 140, "in_the_pure_crystal": 370}, "12 THz": {"by_the_defects": 200, "by_their_mass_alone": 22, "by_their_bonds_alone": 190, "in_the_pure_crystal": 540}}}, "lowest_resonance": {"frequency_THz": 3.0}, "the_guest's_neighbours": [{"to": "6 O", "distance_Å": 2.33, "stretching_constant_eV_per_Å2": 5.5}], "Mg's_neighbours_in_the_pure_crystal": [{"to": "6 O", "distance_Å": 2.1, "stretching_constant_eV_per_Å2": 1.4}], "principal_stiffnesses_against_moving_that_atom_alone_eV_per_Å2": {"Pb": [16.5, 16.5, 16.5], "Mg in the pure crystal": [12.3, 12.3, 12.3]}}, "HSE06": {"mean_conductivity_at_300_K_W_per_m_K": {"pure": 51.2, "1e17 per cm³": 51.1, "1e18 per cm³": 50.5, "1e19 per cm³": 46.5, "1e20 per cm³": 31.5, "1e21 per cm³": 10.9}, "defects_per_cm3_that_lower_it_by": {"a tenth": 1.1e+19, "half": 1.8e+20}, "with_1e20_defects_per_cm3": {"fall_at_300_K_percent": 38, "added_thermal_resistivity_at_300_K_m_K_per_kW": 12, "conductivity_at_300_K_with_part_of_the_scattering_W_per_m_K": {"the change of mass alone": 39.3, "the change of the bonds alone": 36.9}, "other_conductivities_W_per_m_K": {"at 200 K": {"pure": 83.3, "with_defects": 40.7}, "at 400 K": {"pure": 36.7, "with_defects": 25.3}, "at 600 K": {"pure": 22.6, "with_defects": 17.6}, "with boundaries that limit free paths to 20 nm, at 300 K": {"pure": 19.8, "with_defects": 15.6}, "with boundaries that limit free paths to 100 nm, at 300 K": {"pure": 33.2, "with_defects": 22.7}, "with boundaries that limit free paths to 1000 nm, at 300 K": {"pure": 44.8, "with_defects": 27.6}}, "below_which_half_of_the_heat_is_carried_by_relaxation_times_at_300_K": {"frequency_THz": {"pure": 6.8}, "free_path_nm": {"pure": 34}}, "mean_scattering_rates_of_phonons_at_300_K_per_ns": {"2 THz": {"by_the_defects": 15, "by_their_mass_alone": 15, "by_their_bonds_alone": 0.32, "in_the_pure_crystal": 53}, "3 THz": {"by_the_defects": 740, "by_their_mass_alone": 690, "by_their_bonds_alone": 2.0, "in_the_pure_crystal": 130}, "4 THz": {"by_the_defects": 96, "by_their_mass_alone": 150, "by_their_bonds_alone": 8.9, "in_the_pure_crystal": 290}, "6 THz": {"by_the_defects": 76, "by_their_mass_alone": 44, "by_their_bonds_alone": 140, "in_the_pure_crystal": 330}, "8 THz": {"by_the_defects": 140, "by_their_mass_alone": 26, "by_their_bonds_alone": 140, "in_the_pure_crystal": 370}, "12 THz": {"by_the_defects": 200, "by_their_mass_alone": 22, "by_their_bonds_alone": 200, "in_the_pure_crystal": 540}}}, "lowest_resonance": {"frequency_THz": 3.0}, "the_guest's_neighbours": [{"to": "6 O", "distance_Å": 2.3, "stretching_constant_eV_per_Å2": 5.6}], "Mg's_neighbours_in_the_pure_crystal": [{"to": "6 O", "distance_Å": 2.1, "stretching_constant_eV_per_Å2": 1.3}], "principal_stiffnesses_against_moving_that_atom_alone_eV_per_Å2": {"Pb": [16.2, 16.2, 16.2], "Mg in the pure crystal": [12.3, 12.3, 12.3]}}, "PBEsol": {"mean_conductivity_at_300_K_W_per_m_K": {"pure": 50.5, "1e17 per cm³": 50.5, "1e18 per cm³": 49.9, "1e19 per cm³": 46.1, "1e20 per cm³": 31.4, "1e21 per cm³": 10.8}, "defects_per_cm3_that_lower_it_by": {"a tenth": 1.2e+19, "half": 1.9e+20}, "with_1e20_defects_per_cm3": {"fall_at_300_K_percent": 38, "added_thermal_resistivity_at_300_K_m_K_per_kW": 12, "conductivity_at_300_K_with_part_of_the_scattering_W_per_m_K": {"the change of mass alone": 39.0, "the change of the bonds alone": 36.1}, "other_conductivities_W_per_m_K": {"at 200 K": {"pure": 81.1, "with_defects": 40.3}, "at 400 K": {"pure": 36.2, "with_defects": 25.2}, "at 600 K": {"pure": 22.3, "with_defects": 17.4}, "with boundaries that limit free paths to 20 nm, at 300 K": {"pure": 20.0, "with_defects": 15.8}, "with boundaries that limit free paths to 100 nm, at 300 K": {"pure": 33.5, "with_defects": 23.0}, "with boundaries that limit free paths to 1000 nm, at 300 K": {"pure": 44.8, "with_defects": 27.9}}, "below_which_half_of_the_heat_is_carried_by_relaxation_times_at_300_K": {"frequency_THz": {"pure": 6.9}, "free_path_nm": {"pure": 30}}, "mean_scattering_rates_of_phonons_at_300_K_per_ns": {"2 THz": {"by_the_defects": 19, "by_their_mass_alone": 17, "by_their_bonds_alone": 0.4, "in_the_pure_crystal": 55}, "3 THz": {"by_the_defects": 670, "by_their_mass_alone": 710, "by_their_bonds_alone": 2.3, "in_the_pure_crystal": 150}, "4 THz": {"by_the_defects": 84, "by_their_mass_alone": 130, "by_their_bonds_alone": 9.6, "in_the_pure_crystal": 290}, "6 THz": {"by_the_defects": 70, "by_their_mass_alone": 42, "by_their_bonds_alone": 140, "in_the_pure_crystal": 310}, "8 THz": {"by_the_defects": 130, "by_their_mass_alone": 25, "by_their_bonds_alone": 130, "in_the_pure_crystal": 350}, "12 THz": {"by_the_defects": 210, "by_their_mass_alone": 20, "by_their_bonds_alone": 200, "in_the_pure_crystal": 550}}}, "lowest_resonance": {"frequency_THz": 2.8}, "the_guest's_neighbours": [{"to": "6 O", "distance_Å": 2.31, "stretching_constant_eV_per_Å2": 5.6}], "Mg's_neighbours_in_the_pure_crystal": [{"to": "6 O", "distance_Å": 2.1, "stretching_constant_eV_per_Å2": 1.3}], "principal_stiffnesses_against_moving_that_atom_alone_eV_per_Å2": {"Pb": [15.6, 15.6, 15.6], "Mg in the pure crystal": [11.8, 11.8, 11.8]}}}, "agreement": "At 300 K, 1e20 of these defects per cm³ lower the mean conductivity by 37% in r²SCAN, 38% in HSE06 and 38% in PBEsol. So the methods agree closely on the added resistivity, whose largest value is 1.04 times the smallest. Beside that of the Mg that it replaces, the guest's mean stiffness is 34% higher in r²SCAN, 32% higher in HSE06 and 33% higher in PBEsol. In every method the changes of mass and of the bonds scatter about equally. The lowest resonance is at 3.0 THz in r²SCAN, 3.0 THz in HSE06 and 2.8 THz in PBEsol.", "structure": {"host": {"cell_in_Å": {"r²SCAN": {"a": 4.193}, "HSE06": {"a": 4.197}, "PBEsol": {"a": 4.208}}, "sites_in_r²SCAN": [["Mg", "4a", 0.0, 0.0, 0.0], ["O", "4b", 0.5, 0.5, 0.5]], "starting_structure": "a measured one from the Crystallography Open Database"}, "the_guest's_place_in_r²SCAN_as_fractions_of_the_cell": [0.0, 0.0, 0.0], "nearby_atoms_in_r²SCAN_in_Å_from_the_guest_with_x_along_a_and_y_in_the_plane_of_a_and_b": [["Pb", 0.0, 0.0, 0.0], ["O", 0.0, 0.0, 2.33], ["O", 0.0, 2.33, 0.0], ["O", -2.33, 0.0, 0.0], ["O", 2.33, 0.0, 0.0], ["O", 0.0, -2.33, 0.0], ["O", 0.0, 0.0, -2.33], ["Mg", 2.14, 2.14, 0.0], ["Mg", -2.14, -2.14, 0.0], ["Mg", -2.14, 0.0, -2.14], ["Mg", 0.0, 2.14, -2.14], ["Mg", 2.14, 0.0, 2.14], ["Mg", 0.0, -2.14, 2.14], ["Mg", 2.14, -2.14, 0.0], ["Mg", 0.0, -2.14, -2.14], ["Mg", 2.14, 0.0, -2.14], ["Mg", -2.14, 2.14, 0.0], ["Mg", -2.14, 0.0, 2.14], ["Mg", 0.0, 2.14, 2.14]]}, "notes": {"on all the methods": ["These values are for this defect alone, spread at random, with no clusters or precipitates. The higher concentrations may be far more than the crystal can dissolve.", "Spin–orbit coupling is left out.", "In r²SCAN, the added resistivity at 1e20 per cm³ changes by 0.71% without the finest mesh of wavevectors, by relaxation times, and by 0.41% if the second neighbours' own force constants come from the strain alone.", "The pure crystal's own force constants and scattering rates were calculated once beforehand, in 138 core-hours, which the runs below leave out."]}, "run_times": ["r²SCAN relaxation in VASP, 2 runs (64 to 216 atoms): 516 to 1,290 s each on 32 vCPUs (AMD EPYC, Intel Xeon).", "r²SCAN relaxation in VASP (64 atoms): 54 s on 16 vCPUs (AMD EPYC).", "r²SCAN force constants in VASP (64 atoms): 378 s on 16 vCPUs (AMD EPYC).", "the change in the force constants, and the supercell's stability, 4 runs: 2 to 3 s each on 4 vCPUs (AMD EPYC, Intel Xeon).", "r²SCAN force constants in VASP (216 atoms): 2,313 s on 32 vCPUs (AMD EPYC).", "the T-matrix, and the Boltzmann equation in phono3py, 3 runs: 298 to 339 s each on 16 vCPUs (AMD EPYC, Intel Xeon).", "the scattering's phase shifts, for any resonances, 3 runs: 67 to 69 s each on 16 vCPUs (AMD EPYC, Intel Xeon).", "HSE06 relaxation in VASP (64 atoms): 199 s on 16 vCPUs (AMD EPYC).", "HSE06 force constants in VASP (64 atoms): 737 s on 16 vCPUs (AMD EPYC).", "PBEsol relaxation in VASP (64 atoms): 135 s on 16 vCPUs (AMD EPYC).", "PBEsol force constants in VASP (64 atoms): 153 s on 16 vCPUs (AMD EPYC)."]}